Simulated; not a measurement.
{"formula": "BaSrCoWO6", "space_group": "R3m", "property": "phonon spectrum", "method": {"name": "harmonic phonons by finite displacements in r²SCAN+U", "program": "Our DFT code for the forces and phonopy 4.13 for the interpolation, with our own scripts for the force constants and sums", "known_error": "In our tests of r²SCAN, 11 of 136 crystals with a measured structure had an imaginary mode, and in 7 crystals whose lowest mode was at 20i to 73i cm⁻¹, VASP's lay within 9 cm⁻¹ of it."}, "notes": ["The force constants are from frozen waves at 6 distinct wavevectors, on a superlattice that is at least 11 Å across.", "Its magnetic state has less symmetry than its space group, as has any distortion that comes with it, which can split modes, and where it makes two kinds of one named point, the softer is listed.", "The LO–TO splitting is from Born charges and ε∞ found by perturbation theory in our DFT code with PBEsol+U, on the crystal as relaxed in PBEsol+U, with a U of 3.32 eV on Co and 6.2 eV on W, so the longitudinal modes and the highest frequency are less sure than the rest.", "The zone's boundary is listed only where a wave doubles the cell.", "The dispersion's lines are in the reciprocal axes of the conventional cell, and run from Γ up to the wave that doubles the primitive cell. A point with * is interpolated, which is least sure for the lowest branches, and can make a real mode imaginary. At ζ = 0 the longitudinal modes have their shift for that direction. The moments make some equivalent directions unlike. Each line is only one of those, and its indices don't say which.", "A negative frequency is an imaginary one.", "Wavevectors q are in the reciprocal axes of the conventional cell.", "The values leave out spin–orbit coupling.", "The remaining notes are on the crystal's structure and ground state.", "In our tests on oxides, the gap in r²SCAN with a U missed measured ones by 0.5 eV on average, and was about as often too wide as too narrow.", "r²SCAN+U can choose the wrong magnetic order, or give one to a crystal that really has none.", "With a U, an order of the d orbitals can distort a crystal far more than it really does."], "caution": "Some of these results are doubtful; see the notes after them.", "values": {"has_imaginary_modes": true, "most_imaginary_frequency_cm-1": -59, "most_imaginary_at": "Γ", "highest_frequency_cm-1": 838, "optical_frequencies_at_gamma_cm-1": [-59, -59, -58, 95, 95, 97, 135, 135, 137, 213, 233, 233, 256, 256, 267, 301, 302, 303, 430, 430, 435, 580, 580, 603, 603, 603, 838], "frequencies_at_zone_boundary_cm-1": {"q = (0, 1/2, 1)": [45, 73, 74, 89, 91, 92, 125, 127, 139, 152, 194, 197, 203, 219, 221, 280, 281, 293, 357, 360, 393, 394, 430, 468, 574, 592, 593, 603, 738, 815], "q = (1/2, 0, 1/2)": [68, 68, 85, 87, 89, 106, 121, 134, 136, 146, 147, 166, 217, 228, 229, 234, 283, 284, 321, 330, 413, 414, 421, 464, 526, 527, 633, 635, 762, 823], "q = (0, 0, 3/2)": [69, 69, 87, 87, 88, 119, 120, 136, 136, 140, 140, 168, 223, 227, 227, 234, 279, 279, 336, 336, 413, 413, 423, 464, 524, 524, 636, 636, 762, 822]}, "dispersion_cm-1": {"(ζ, 0, 0)": {"ζ = 0": [-59, -59, -58, 0, 0, 0, 95, 97, 112, 135, 137, 146, 213, 233, 249, 256, 256, 267, 301, 302, 410, 431, 435, 442, 580, 580, 603, 603, 724, 838], "ζ = 3/4*": [69, 80, 85, 86, 97, 108, 116, 128, 131, 147, 154, 161, 214, 219, 231, 252, 283, 305, 320, 332, 397, 415, 434, 460, 524, 574, 600, 636, 751, 824], "ζ = 3/2": [45, 73, 74, 89, 91, 92, 125, 127, 139, 152, 194, 197, 203, 219, 221, 280, 281, 293, 357, 360, 393, 394, 430, 468, 574, 592, 593, 603, 738, 815]}, "(ζ, ζ, 0)": {"ζ = 0": [-59, -59, -58, 0, 0, 0, 95, 97, 112, 135, 137, 146, 213, 233, 249, 256, 256, 267, 301, 302, 410, 431, 435, 442, 580, 580, 603, 603, 724, 838], "ζ = 1/3*": [73, 78, 82, 88, 96, 112, 125, 132, 134, 164, 170, 171, 208, 214, 230, 259, 293, 308, 333, 350, 383, 408, 435, 464, 530, 580, 601, 629, 752, 817], "ζ = 1/2": [45, 73, 74, 89, 91, 92, 125, 127, 139, 152, 194, 197, 203, 219, 221, 280, 281, 293, 357, 360, 393, 394, 430, 468, 574, 592, 593, 603, 738, 815]}, "(0, 0, ζ)": {"ζ = 0": [-59, -59, -58, 0, 0, 0, 95, 95, 115, 135, 135, 148, 233, 233, 242, 256, 256, 267, 302, 303, 414, 431, 431, 444, 580, 580, 603, 603, 722, 838], "ζ = 3/4*": [48, 48, 65, 83, 83, 94, 95, 100, 107, 137, 137, 141, 230, 230, 236, 254, 271, 271, 313, 313, 418, 424, 424, 454, 545, 546, 625, 626, 740, 833], "ζ = 3/2": [69, 69, 87, 87, 88, 119, 120, 136, 136, 140, 140, 168, 223, 227, 227, 234, 279, 279, 336, 336, 413, 413, 423, 464, 524, 524, 636, 636, 762, 822]}}, "density_of_states": {"bin_width_cm-1": 50, "percent_of_modes": [1, 18, 14, 7, 11, 8, 7, 3, 8, 3, 3, 4, 6, 0, 2, 2, 3], "percent_imaginary": 0.3}, "mean_frequency_cm-1": null, "zero_point_energy_meV_per_atom": null, "vibrational_entropy_J_per_K_mol_atoms": null, "isochoric_heat_capacity_J_per_K_mol_atoms": null}, "structure": {"cell": {"a": 5.68, "c": 13.939}, "sites": [["Ba", "3a", 0, 0, 0], ["Sr", "3a", 0, 0, 0.4983], ["Co", "3a", 0, 0, 0.7494], ["W", "3a", 0, 0, 0.2495], ["O", "9b", 0.1591, 0.8409, 0.3295], ["O", "9b", 0.1741, 0.8259, 0.8365]], "relaxed_in": "r²SCAN+U (U = 2.3 eV on Co and 3 eV on W)", "starting_structure": "a calculated one from the Materials Project"}, "ground_state": {"method": "r²SCAN+U", "program": "our DFT code", "energy_above_hull_meV_per_atom": 12, "magnetic_order": "antiferromagnetic"}, "notes_on_the_results": {"notes": ["There are imaginary modes at 1 of the 6 wavevectors that were calculated. The lowest calculated mode is 59i cm⁻¹ at Γ. It has 100% of its kinetic energy on O. O moves furthest. So the crystal would distort at 0 K, unless zero-point motion prevents it. Heat can make such a structure stable, which harmonic phonons can't show.", "The optical frequencies at Γ are without the shift of the longitudinal modes, which takes none above the highest.", "The sums over the modes don't count as values, since they need every mode to be real. With every imaginary mode, which is 0.3% of all, taken as a real one of the same size, the sums over the zone give a mean frequency of 304 cm⁻¹, a zero-point energy of 56.4 meV per atom, and at 298 K an entropy of 24.9 and a heat capacity of 20.2 J/(K·mol of atoms). The lowest gap in the spectrum runs from 362 to 380 cm⁻¹.", "The forces are those of its calculated antiferromagnetic order at 0 K.", "Its d or f orbitals are ordered, and how its modes split depends on which of their states the search found.", "The remaining notes are on the crystal's structure and ground state.", "The crystal's structure is within 0.1 Å of space group F-43m.", "The crystal's relaxation began in space group F-43m with 10 atoms in the primitive cell, and didn't keep that symmetry."]}, "run_times": {"this_property": ["Our DFT code, r²SCAN+U single point, 158 runs (spin-polarised): from 21 s (20 atoms, 64 k-points) to 3.9 min (40 atoms, 32 k-points) on 16 vCPUs, summing to 2.6 h.", "Our DFT code, PBEsol+U single point, 4 runs (20 atoms, spin-polarised): from 12 s (24 k-points, light settings) to 30 s (32 k-points) on 4 vCPUs, summing to 81 s.", "Our DFT code, PBEsol+U single point (20 atoms, 160 k-points, spin-polarised): 22 s on 16 vCPUs (AMD EPYC).", "Our DFT code, PBEsol+U search for the lowest filling of the orbitals, 2 runs (20 atoms, 15 k-points, spin-polarised, light settings): 21 to 79 s each on 4 vCPUs.", "Our DFT code, PBEsol+U relaxation (20 atoms, 32 k-points, spin-polarised, 8 steps): 21 s on 16 vCPUs (AMD EPYC).", "Our DFT code, PBEsol+U single point with band energies, 3 runs (20 atoms, 160 k-points, spin-polarised): from 20 s (bands at 10 k-points) to 34 s (bands at 90 k-points) on 16 vCPUs (AMD EPYC), summing to 86 s.", "Our DFT code, PBEsol+U DFPT permittivity and Born charges with their ground state (20 atoms, 64 k-points, 64-point k-mesh for the field's response in a reduced basis, spin-polarised): 4.0 min on 16 vCPUs (AMD EPYC).", "phonopy, phonon spectrum and thermal properties from given force constants (10 atoms): 3 s on 4 vCPUs (AMD EPYC).", "phonopy, phonon density of states from given force constants (10 atoms): 2 s on 4 vCPUs (AMD EPYC).", "phonopy, phonon dispersion from given force constants (10 atoms): 2 s on 4 vCPUs (AMD EPYC).", "Together these used 44 vCPU-hours."]}}